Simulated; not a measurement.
{"formula": "YIr2Al10", "space_group": "Cmcm", "property": "relaxed structure and formation energy", "method": {"name": "r²SCAN", "program": "dft", "known_error": "On alloys and other crystals with few anions or none in our tests, it missed measured formation enthalpies by 0.05 eV per atom and volumes by 1.5% on average. Its competing phases and elements may have used any of our builds. Put on one zero, their energies agreed within 0.13 meV per atom in nine of ten, but about one magnetic run in fifty ended in another state."}, "notes": ["A learned potential took the relaxation's first steps, and DFT finished it. No distortion of lower symmetry was looked for, except any that an order of spins or orbitals brings, so the crystal may be unstable against one.", "The values with spin–orbit coupling rest on a further run, with no atom moved. All the others leave it out.", "The hull is built from a list of measured and predicted phases of these elements, in the same method. Most of those were relaxed by a learned potential and then loosely by DFT, which in a few left the potential's cell as it was.", "In our tests the cohesive energies of 22 transition metals missed by 0.4 eV per atom on average, and a compound carries its elements' errors in proportion.", "The states at the Fermi level are averaged over about 0.1 eV.", "A label such as Al1 counts that element's sites, in the structure's order.", "The formation energy is relative to hcp Y (ferromagnetic in r²SCAN, unlike the real metal; the moments lower that metal by about 40 meV per Y atom), fcc Ir and fcc Al.", "Our list of phases has no other structure of this formula, so none was compared."], "structure": {"cell": {"a": 9.001, "b": 10.205, "c": 9.082}, "sites": [["Y", "4c", 0, 0.1278, 0.25], ["Ir", "8d", 0.25, 0.25, 0], ["Al", "8e", 0.219, 0, 0], ["Al", "8f", 0, 0.1562, 0.6034], ["Al", "8f", 0, 0.3799, 0.0548], ["Al", "8g", 0.1467, 0.6278, 0.25], ["Al", "8g", 0.2276, 0.3688, 0.25]], "relaxed_in": "r²SCAN", "before_relaxation": {"source": "a guess, made by putting other elements into another crystal's structure, and relaxing or resizing it with learned potentials", "space_group": "Cmcm", "cell": {"a": 9.029, "b": 10.218, "c": 9.084}, "sites": [["Y", "4c", 0, 0.1267, 0.25], ["Ir", "8d", 0.25, 0.25, 0], ["Al", "8e", 0.2216, 0, 0], ["Al", "8f", 0, 0.1543, 0.6029], ["Al", "8f", 0, 0.3783, 0.0471], ["Al", "8g", 0.1481, 0.6313, 0.25], ["Al", "8g", 0.2201, 0.3697, 0.25]]}}, "values": {"formation_energy_eV_per_atom": -0.619, "energy_above_hull_meV_per_atom": 4, "cohesive_energy_eV_per_atom": 4.8, "band_gap_eV": 0.0, "states_at_fermi_level_per_eV_per_atom": 0.3, "unenhanced_sommerfeld_coefficient_mJ_per_K2_per_mol_of_atoms": 0.7, "density_g_per_cm3": 5.92, "volume_Å3_per_atom": 16.04, "magnetic_order": "none", "formation_energy_with_spin_orbit_eV_per_atom": -0.612, "band_gap_with_spin_orbit_eV": 0.0, "states_at_fermi_level_with_spin_orbit_per_eV_per_atom": 0.3, "dimensions_of_bonding": 3, "is_polar": false, "nearest_neighbours_Å": {"Ir–Al": 2.57, "Al–Al": 2.64, "Y–Al": 3.12}, "neighbours": {"Y": "16 Al at 3.12 to 3.61 Å and 4 Ir at 3.43 Å", "Ir": "10 Al at 2.57 to 2.75 Å and 2 Y at 3.43 Å [icosahedron]", "Al1": "2 Ir at 2.57 Å, 8 Al at 2.68 to 2.88 Å and 2 Y at 3.28 Å [distorted icosahedron]", "Al2": "2 Ir at 2.62 Å, 8 Al at 2.66 to 2.89 Å and 2 Y at 3.19 and 3.22 Å", "Al3": "8 Al at 2.65 to 3.07 Å, 2 Ir at 2.66 Å and 1 Y at 3.12 Å", "Al4": "9 Al at 2.64 to 3.07 Å, 2 Ir at 2.75 Å and 1 Y at 3.18 Å", "Al5": "2 Ir at 2.58 Å, 8 Al at 2.68 to 2.80 Å and 2 Y at 3.20 and 3.61 Å"}, "lowest_mixture_of_other_formulas": [{"formula": "Y2Ir3Al9", "space_group": "Cmcm", "share_of_atoms": 0.538, "formation_energy_eV_per_atom": -0.941, "structure_is_from": "the Materials Project"}, {"formula": "Al", "share_of_atoms": 0.25}, {"formula": "Ir2Al9", "space_group": "P2_1/c", "share_of_atoms": 0.211, "formation_energy_eV_per_atom": -0.549, "structure_is_from": "the Materials Project"}], "energy_above_that_mixture_meV_per_atom": 4}, "notes_on_the_results": {"notes": ["The relaxed crystal is itself among the listed phases, one built by analogy with a form of YRu₂Al₁₀.", "No moments survive from a start with parallel spins."]}, "run_times": {"relaxation_and_ground_state": ["The learned potential PET-MAD, first guess at the structure, which DFT may not use (26 atoms): 14 s on 4 vCPUs (AMD EPYC).", "r²SCAN single point (26 atoms, 32 k-points, spin-polarised): 31 s on 4 vCPUs (AMD EPYC).", "r²SCAN single point, 3 runs (26 atoms): from 8 s (96 k-points, light settings) to 14 s (240 k-points) on 16 vCPUs (AMD EPYC), summing to 33 s.", "r²SCAN relaxation (26 atoms, 108 k-points, 5 steps): 13 s on 16 vCPUs (AMD EPYC).", "r²SCAN single point with band energies (26 atoms, 108 k-points, bands at 103 k-points): 29 s on 16 vCPUs (AMD EPYC).", "r²SCAN single point with density of states (26 atoms, 64 k-points, 512-point k-mesh for the density of states): 14 s on 16 vCPUs (Intel Xeon).", "r²SCAN+SOC single point with density of states (26 atoms, 64 k-points, 512-point k-mesh for the density of states): 63 s on 16 vCPUs (AMD EPYC).", "Together these used 44 vCPU-minutes."]}}